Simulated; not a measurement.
{"formula": "SrCaZnSbAs", "space_group": "Cmc2_1", "property": "refractive index and optical absorption", "method": {"name": "r²SCAN+rVV10 by independent particles, moved to HSE06's gap, without excitons, local fields, phonons or spin–orbit coupling", "program": "dft", "known_error": "In our tests on 54 crystals with direct gaps over 1.2 eV, it missed the refractive index measured below the gap by 3% on average, while Abbe numbers were about a quarter too high, and absorption near the edge was often only half the measured."}, "notes": ["If p, d or f levels of Sb form a band edge, spin–orbit coupling mixes them, which can brighten a weak or forbidden transition, though not one that parity forbids, and can shrink the spread between polarisations.", "Coordinates of k are in the reciprocal axes of the conventional cell.", "The remaining notes are on the crystal's structure and ground state.", "Without spin–orbit coupling, a narrow gap in r²SCAN+rVV10 of a compound of Sb, Te, Hg or Tl can be too wide as well as too narrow.", "With spin–orbit coupling a gap in r²SCAN+rVV10 is usually too narrow, so it needn't be nearer the real one than the gap without."], "caution": "Some of these results are doubtful; see the notes after them.", "values": {"refractive_index_at_long_wavelengths": 3.1, "electronic_permittivity": 9.58, "refractive_index_at_589_nm": 3.7, "refractive_index_at_589_nm_by_polarisation": {"along a": 3.76, "along b": 3.82, "along c": 3.53}, "birefringence_at_long_wavelengths": 0.088, "birefringence_at_589_nm": 0.289, "abbe_number": null, "onset_of_direct_absorption_at_1_per_μm_eV": 1.5, "onset_above_band_gap_eV": 0.51, "onset_of_direct_absorption_at_10_per_μm_eV": 2.48, "direct_absorption_at_589_nm_per_μm": 2.6, "efficiency_of_an_ideal_solar_cell_0.5_μm_thick_by_direct_absorption_percent": 17.8}, "structure": {"cell": {"a": 4.406, "b": 17.424, "c": 6.981}, "sites": [["Sr", "4a", 0, 0.1928, 0], ["Ca", "4a", 0, 0.0167, 0.2731], ["Zn", "4a", 0, 0.4113, 0.1219], ["Sb", "4a", 0, 0.165, 0.516], ["As", "4a", 0, 0.4427, 0.4902]], "relaxed_in": "r²SCAN+rVV10", "starting_structure": "a calculated one from the Open Quantum Materials Database"}, "ground_state": {"method": "r²SCAN+rVV10", "program": "dft", "energy_above_hull_meV_per_atom": 0, "magnetic_order": "none"}, "notes_on_the_results": {"notes": ["Every transition is moved up by 0.30 eV, which makes the least direct gap 1.34 eV, as in HSE06. The band gap in HSE06 is 0.99 eV, and without phonons nothing is absorbed between the two.", "The transition across r²SCAN+rVV10's least direct gap, at a point near k = (0, 0.17, 0), is weak: its Kane energy 2|p|²/m is 0.06 eV, as a mean over polarisations (0.17 along a, 0.00 along b and 0.00 along c). The first transition at that point whose mean Kane energy is 1 eV or more lies 1.09 eV higher.", "Some polarisation reaches 1 per μm at 1.39 eV, and at 1.64 eV all of them do, a spread of 0.25 eV. By axis, it is first reached at 1.57 eV along a, 1.64 eV along b and 1.39 eV along c.", "Up to 8 eV, the mean ε₂, smoothed, has a peak of 17 at 3.5 eV.", "Light of 589 nm lies above the direct gap, so the index there is the real part of a complex one, which we haven't tested and which can change fast with the wavelength. The mean index rises by 0.6559 from 656 to 486 nm, for an Abbe number of 4.1, which doesn't count, since the crystal absorbs at or near those wavelengths.", "Sunlight (AM1.5G) offers 49.0 mA/cm² above the band gap of 0.99 eV, of which a film 500 nm thick on a mirror, with no reflection at its front, absorbs 28.4 by direct transitions. With only the radiative loss of a perfect absorber with that gap, a film's efficiency would be 17.8%. With so indirect a gap a real film also absorbs with a phonon's help, as silicon does, and could be far more efficient.", "Spin–orbit coupling, which is left out, narrows the least direct gap by 0.16 eV, and may move the onsets by as much. The absorption at 589 nm could then be much stronger.", "The onsets share the error of HSE06's gap. In our tests on 27 semiconductors to which it gave under 1 eV, HSE06 missed the measured gap by 0.2 eV on average."]}, "run_times": {"this_property": ["HSE06 single point with band energies (10 atoms, 72 k-points, bands at 4 k-points): 58 s on 16 vCPUs (AMD EPYC).", "r²SCAN+rVV10 single point with independent-particle optics, 2 runs (10 atoms, 120 k-points): 60 s (1 k-point for the optics, 36 empty bands) and 12 min (69 empty bands) on 4 vCPUs (AMD EPYC).", "Together these used 67 vCPU-minutes."]}}